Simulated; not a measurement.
{"property": "capture of carriers at a defect's level", "host": "zinc-blende GaAs", "formula": "GaAs", "space_group": "F-43m", "defect": "As on a site of Ga next to Be on a site of Ga", "symbol": "As_Ga–Be_Ga", "level": "(0/-1)", "series": ["Capture at the levels of As_Ga–Be_Ga in zinc-blende GaAs", "Capture at the (0/-1) level of As_Ga in zinc-blende GaAs, alone and with a neighbouring defect", "Capture at the (0/-1) level of Be_Ga in zinc-blende GaAs, alone and with a neighbouring defect"], "method": "Every value is calculated by DFT, and not measured, in our plane-wave PAW DFT code. Each is under its method's name: the screened hybrid HSE06; DD-r²SCAN, which is r²SCAN with a share of 1/ε∞ = 0.086 of unscreened exact exchange; the middle-range hybrid HISS; or plain r²SCAN, whose gap is too narrow. The cell has 216 sites, on r²SCAN's lattice, with one mean-value k-point and smooth cutoffs centred on 300 eV (HSE06 and HISS) and 360 eV (DD-r²SCAN and r²SCAN). The defect's runs and the band edges take large frozen cores for As. Each charge's start came from a search of many sites, shapes and spins in r²SCAN and HSE06, on an earlier build. HSE06 relaxed those starts. To find two states that a downhill path joins, one charge's structure is then given the other charge and relaxed. Each method relaxed both states at those spins, and followed each along the line through the minima, with closed shells kept unpolarised. Lower electronic states were searched for at both minima's structures, and not at the other points. The points take a looser SCF tolerance than the default, which moved a test's energy by under 0.2 meV. Where the carrier leaves its orbital on the defect, the difference of the two curves is extended as a straight line. Levels have Kumagai and Oba's correction (Phys. Rev. B 89, 195205), and count from that method's own band edges. The ions beyond the cell are added, as a second vibration that a point charge displaces, to the relaxation energies, Huang–Rhys factors, light, barriers and cross-sections. Cross-sections follow Alkauskas, Yan and Van de Walle (Phys. Rev. B 90, 075202), on each method's anharmonic curves. All take HSE06's electron–phonon coupling with the bands within 26 meV of the edge, uncorrected for the cell's charge, and a point charge's Sommerfeld factor at HSE06's harmonic mean mass. That analysis is by our own code. There is no spin–orbit coupling, dispersion term, vibrational entropy or narrowing of the gap by vibrations.", "lab_check": {"result": "This kind missed most of the marks that were set before it was compared with measurements. Only its levels passed. The figures are HSE06's, mostly for Si, Ge and GaN, and no gate oxide or silicon nitride was checked.", "levels": "Passed in HSE06 and DD-r²SCAN, and missed in the other two. 55 of 57 were found, and missed by 0.13 eV on average (10% of the gap), and by up to 0.67. DD-r²SCAN's missed by 0.13, HISS's by 0.18 and r²SCAN's by 0.28. Differences within a host missed by 0.14 eV, which is 90% of their mean size, though those over 0.2 eV had the right sign in 93% of pairs. The only three in oxides (Ga₂O₃ and ZnO) were all about 0.4 eV too shallow (34 to 71% of their depth). HSE06's gaps of GaN and AlN are 8% too narrow, and the other hybrids' 5 to 16% too wide. Oxides' gaps may be further off.", "relaxation_energies": "Missed. 20 were too large by 0.17 eV on average (53% of the measured mean), as an offset and not a factor, and the other hybrids' were larger still. In GaN about 0.07 eV of that comes from how the measured ones are defined. Changes within a host were good to 28%, and those over 0.1 eV had the right sign in 96% of pairs. Ten phonon energies were 37% too low, largely as they leave out the ions beyond the cell.", "light": "Missed. All 16 energies were too low, by 0.45 eV on average (17%; DD-r²SCAN's missed by 12% and HISS's by 11%) and by up to 1.3 in ZnO, though changes over 0.2 eV within a host all had the right sign. Ten widths in GaN were within 11% on average, but their order was unreliable.", "cross_sections": "Missed badly. 30 of 44 got a value. The 16 that release under three times their relaxation energy were off by a median factor of 10, and by up to 10⁵. The other 14 were off by a median factor of about 6,000, and by up to 10¹⁰ or more, nearly all too low, as were all 7 at attractive centres.", "barriers": "Missed. The cross-sections' own had a value for only 11, which missed by 0.02 eV on average, or as much as their size. Of the 16 classical barriers on the curves, 8 were under 0.1 eV, and the rest were 0.12 to 2.3 eV. So a high barrier or a small cross-section here doesn't show that the real capture is slow."}, "known_error": "A random sample, of 69 levels of 25 defects, was repeated in HSE06 in a cell about twice as large, at one k-point. In gaps over 2 eV the levels moved by 0.3% of the gap on average, the relaxation energies by 1.5% of their mean and the barriers by 5% of theirs. In narrower gaps those were 1.3%, 7% and 27%, the last mostly in a few cases. Cross-sections typically moved under twofold, but at worst by over 10⁵ (in Ge). By the later, fuller set of those repeats, about one in nine distances between the minima, and one in seven Huang–Rhys factors, moved by 10% or more. Searching 26 crossings in all coordinates changed their barriers by about 20% of their mean, and lowered 5 by over 0.1 eV. In a small cell, VASP's HSE06 repeated 172 sums of the two relaxation energies to 0.3% of their mean in the wider gaps, and to 0.5% in the narrower. In one more it ended in another electronic state, and was 55% higher. A barrier that rests on an extended curve is rough. Searching 61 defects again, with three times the random moves, found a lower state at 7 of their 183 stable charges (4%).", "definitions": "Q is the mass-weighted distance along the straight line from the higher charge's minimum (x = 0) to the lower's (x = 1). A charge's relaxation energy is its energy at the other's structure above its own minimum. Its phonon energy is from the cell's curvature along Q about that minimum, and its Huang–Rhys factor counts the phonons in its relaxation. A barrier on the curves is the least classical energy at which the two states meet, with the carrier at its band's edge. Tunnelling or a crossing off the line can make a real activation energy far lower, and a repulsive centre's field adds to it. Marcus's is (released − λ)²/4λ, for the mean relaxation energy λ, where the two are within twofold. A capture is inverted if it releases more than the final charge's relaxation energy. Light's energies are vertical ones, between the level and that band's edge. They're given where they lie in the gap and both charges keep the carrier on the defect, and don't show that it glows. A width is at half height, for a Gaussian. It takes one vibration along the line for all those in the cell, and so is narrower than they would give wherever soft and stiff ones both take part. A cross-section is for direct capture by many phonons alone, into one final structure, and is the coefficient over √(3kT/m), with the density-of-states mass. It leaves out capture through excited or hydrogen-like states, other vibrations, Auger capture and light, so a real one can be far larger. The carrier is taken to be in its band, though many oxides trap holes by themselves. A host's atom between the sites, with an empty site beside it, has sometimes just swung aside by about 1 Å, with its bonds whole. A small v is a vacancy.", "notes_with_values_in_HSE06_unless_they_name_another_method": ["Some of these results are doubtful; see the notes after them."], "band_gap_eV": {"HSE06": 1.35, "DD-r²SCAN": 1.35, "HISS": 1.72, "r²SCAN": 0.96}, "level_above_valence_band_eV": {"HSE06": 1.08, "DD-r²SCAN": 1.05, "HISS": 1.3, "r²SCAN": 0.82}, "distance_between_the_minima_u½Å": {"HSE06": 1.72, "DD-r²SCAN": 1.6, "HISS": 1.7, "r²SCAN": 1.57}, "longest_move_of_an_atom_Å": {"HSE06": 0.08, "DD-r²SCAN": 0.07, "HISS": 0.08, "r²SCAN": 0.07}, "part_of_each_relaxation_energy_from_ions_beyond_the_cell_eV": 0.01, "states": [{"charge": 0, "net_spin_μB": 1, "structure_in_HSE06": "One As lies on a 4-fold site of Ga, with 4 As at 2.52 to 2.58 Å. One Be lies on a 4-fold site of Ga, with 4 As at 2.27 to 2.29 Å. Those two atoms are 3.99 Å apart.", "relaxation_energy_eV": {"HSE06": 0.12, "DD-r²SCAN": 0.11, "HISS": 0.13, "r²SCAN": 0.11}, "phonon_energy_meV": {"HSE06": 17, "DD-r²SCAN": 18, "HISS": 18, "r²SCAN": 18}, "Huang_Rhys_factor": {"HSE06": 6.5, "DD-r²SCAN": 6.0, "HISS": 6.7, "r²SCAN": 5.6}}, {"charge": -1, "net_spin_μB": 0, "structure_in_HSE06": "One As lies on a 4-fold site of Ga, with 4 As at 2.55 to 2.65 Å. One Be lies on a 4-fold site of Ga, with 4 As at 2.25 to 2.28 Å. Those two atoms are 4.01 Å apart.", "relaxation_energy_eV": {"HSE06": 0.12, "DD-r²SCAN": 0.12, "HISS": 0.13, "r²SCAN": 0.11}, "phonon_energy_meV": {"HSE06": 17, "DD-r²SCAN": 18, "HISS": 18, "r²SCAN": 18}, "Huang_Rhys_factor": {"HSE06": 6.5, "DD-r²SCAN": 6.0, "HISS": 6.7, "r²SCAN": 5.5}}], "electron_capture": {"reaction": "As_Ga–Be_Ga(0) + e⁻ → As_Ga–Be_Ga(-1)", "centre": "neutral", "energy_released_eV": {"HSE06": 0.27, "DD-r²SCAN": 0.29, "HISS": 0.41, "r²SCAN": 0.14}, "barrier_on_the_curves_eV": {"HSE06": 0.05, "DD-r²SCAN": 0.07, "HISS": 0.15, "r²SCAN": 0.0}, "Marcus's_barrier_eV": {"HSE06": 0.05, "DD-r²SCAN": 0.07, "HISS": 0.15, "r²SCAN": 0.0}, "emitted_light_eV": {"HSE06": 0.15, "DD-r²SCAN": 0.18, "HISS": 0.28}, "its_width_at_0_K_eV": {"HSE06": 0.11, "DD-r²SCAN": 0.11, "HISS": 0.12}, "absorbed_light_that_frees_the_carrier_eV": {"HSE06": 0.39, "DD-r²SCAN": 0.41, "HISS": 0.54, "r²SCAN": 0.24}, "direct_multiphonon_cross_section_at_300_K_cm²": {"HSE06": 6.9e-15, "DD-r²SCAN": 3.7e-15, "HISS": 3.5e-16, "r²SCAN": 1.6e-14}, "its_range_among_the_hybrids_in_decades": 1.3, "in_HSE06": {"coupling_eV_per_u½Å": 0.032, "coupling_taken_at": "As_Ga–Be_Ga(-1)", "Sommerfeld_factor_at_300_K": 1.0, "coefficient_at_300_K_cm³_per_s": 3.3e-07, "cross_section_cm²": {"150 K": 4.2e-15, "450 K": 8e-15}, "its_activation_energy_near_300_K_eV": 0.01}}, "hole_capture": {"reaction": "As_Ga–Be_Ga(-1) + h⁺ → As_Ga–Be_Ga(0)", "centre": "attractive", "energy_released_eV": {"HSE06": 1.08, "DD-r²SCAN": 1.05, "HISS": 1.3, "r²SCAN": 0.82}, "barrier_on_the_curves_eV": {"HSE06": "over 2.5", "DD-r²SCAN": "over 2.5", "HISS": "over 2.5", "r²SCAN": 1.47}, "Marcus's_barrier_eV": {"HSE06": 1.93, "DD-r²SCAN": 1.9, "HISS": "over 2.5", "r²SCAN": 1.21}, "emitted_light_eV": {"HSE06": 0.96, "DD-r²SCAN": 0.94, "HISS": 1.17, "r²SCAN": 0.72}, "its_width_at_0_K_eV": {"HSE06": 0.11, "DD-r²SCAN": 0.11, "HISS": 0.12, "r²SCAN": 0.11}, "absorbed_light_that_frees_the_carrier_eV": {"HSE06": 1.2, "DD-r²SCAN": 1.17, "HISS": 1.43, "r²SCAN": 0.93}, "doubts_on_the_cross_section": "In HSE06 the capture releases over three times its relaxation energy, where one vibration gives far too little, and other routes usually take over. The coupling along the line is very weak, as it is where symmetry forbids it, so other vibrations, or a band just past the edge, may carry the capture. An attractive centre often captures much faster through its hydrogen-like states.", "direct_multiphonon_cross_section_at_300_K_cm²": {"HSE06": "under 1e-24", "DD-r²SCAN": "under 1e-24", "HISS": "under 1e-24", "r²SCAN": "under 1e-24"}, "in_HSE06": {"coupling_eV_per_u½Å": 0.0009, "coupling_taken_at": "As_Ga–Be_Ga(0)", "Sommerfeld_factor_at_300_K": 4.5}}, "agreement_between_methods": {"the_level_lies": {"in the gap's upper half": "HSE06, DD-r²SCAN, HISS and r²SCAN"}, "the_lower_barrier_on_the_curves_is": {"the electron's": "HSE06, DD-r²SCAN, HISS and r²SCAN"}, "the_electron's_capture_is": {"inverted": "HSE06, DD-r²SCAN, HISS and r²SCAN"}, "the_hole's_capture_is": {"inverted": "HSE06, DD-r²SCAN, HISS and r²SCAN"}, "range_of_λ_among_the_hybrids_as_percent_of_its_mean": 12}, "atoms_in_HSE06": {"orbital_that_takes_the_carrier": "By Löwdin's projections at x = 0.5 and one k-point, which can make like atoms differ, it has 17% on As8 (mostly p), 15% on As5 (mostly p), 15% on As1 (mostly s), 12% on As7 (mostly p) and 9% on As6 (mostly p), and 11% on the half of the atoms that is furthest from the defect.", "bonds_and_near_distances_that_change_most_Å_from_0_to_-1": ["As8–As1 2.578 → 2.654", "As7–As1 2.533 → 2.582", "Ga3–As8 2.464 → 2.422", "Ga2–As8 2.463 → 2.421", "As1–As5 2.546 → 2.584", "Ga1–As7 2.481 → 2.443"], "columns": "atom | place at x = 0, in Å from the defect's middle | move to x = 1, in Å | moments at x = 0 and 1, in μB | Bader charges likewise", "nearest_atoms": ["As1 | -1.41 -0.03 1.41 | 0.02 -0.02 0.01 | 0.07 0.00 | 0.15 0.25", "Be1 | 1.41 0.03 -1.41 | 0.02 -0.02 -0.02 | 0.01 0.00 | 1.55 1.55", "As2 | 2.72 1.32 -0.08 | 0.00 0.00 0.00 | 0.00 0.00 | -1.03 -1.02", "As3 | 0.07 1.32 -2.73 | 0.00 0.00 0.00 | 0.00 0.00 | -1.02 -1.02", "As4 | 2.70 -1.33 -2.71 | 0.02 0.00 -0.02 | 0.01 0.00 | -1.02 -1.02", "As5 | 0.11 -1.36 -0.14 | 0.03 0.00 -0.06 | 0.16 0.00 | -0.77 -0.88", "As6 | -2.87 1.45 -0.01 | 0.00 0.00 -0.01 | 0.10 0.00 | -0.60 -0.66", "As7 | 0.01 1.47 2.87 | 0.03 0.05 0.01 | 0.13 0.00 | -0.60 -0.68", "As8 | -2.94 -1.47 2.91 | -0.06 -0.04 0.03 | 0.18 0.00 | -0.62 -0.72", "Ga1 | 1.44 2.82 1.36 | 0.01 0.01 0.02 | 0.01 0.00 | 0.80 0.81", "Ga2 | -4.32 -2.87 1.42 | -0.01 -0.01 0.04 | 0.01 0.00 | 0.81 0.81", "Ga3 | -4.32 0.02 4.31 | -0.01 -0.04 0.01 | 0.01 0.00 | 0.81 0.81"]}, "curves_in_HSE06": {"columns": "x | Q in u½Å | the cell's energy in eV above its own minimum, of As_Ga–Be_Ga(0) | of As_Ga–Be_Ga(-1). Brackets mark a point that the curve leaves out, as one charge's electrons are changing their state there or before it, and a dash one that wasn't obtained.", "points": ["-4.99 | -8.59 | 2.597 | (3.329)", "-3.68 | -6.32 | 1.403 | (2.112)", "-2.41 | -4.14 | 0.600 | 1.165", "-1.16 | -2.00 | 0.140 | 0.482", "0.00 | 0.00 | 0.000 | 0.105", "0.25 | 0.43 | 0.006 | 0.059", "0.50 | 0.86 | 0.026 | 0.027", "0.75 | 1.29 | 0.058 | 0.007", "1.00 | 1.72 | 0.104 | 0.000", "2.15 | 3.69 | 0.480 | 0.142", "3.35 | 5.76 | 1.170 | 0.604", "4.56 | 7.84 | 2.175 | 1.403", "5.83 | 10.02 | 3.558 | 2.602"]}, "host_crystal": {"primitive_cell_Å": ["2.8340 -2.8341 0.0000", "-2.8340 0.0000 -2.8340", "2.8340 2.8341 0.0000"], "supercell_matrix": [[3, 6, 3], [3, 0, 3], [3, 0, -3]], "nearest_image_Å": 17, "means_over_directions_in_r²SCAN": {"optical_permittivity": 11.67, "static_permittivity": 13.6, "mean_longitudinal_optical_phonon_meV": 36}, "masses_of_one_band_and_valley_in_HSE06": {"electron": {"density_of_states": 0.061, "harmonic_mean": 0.061}, "hole": {"density_of_states": 0.58, "harmonic_mean": 0.13}}}, "notes_on_the_results": {"notes_with_values_in_HSE06_unless_they_name_another_method": ["In this host bonds that should be equal can come out slightly unequal. "]}, "run_times": ["HSE06 relaxation and search for lower electronic states in our DFT code, 3 runs (216 atoms): 25 to 29 s each on one H100.", "HSE06 in our DFT code: both charges' relaxations, the points of both curves, and the searches for lower electronic states (216 atoms): 241 s on one H100.", "HSE06 relaxation of the perfect supercell, and band edges in the primitive cell, in our DFT code (216 atoms): 13 s on one H200.", "HSE06 electron–phonon couplings with the band edges in our DFT code (216 atoms): 184 s on one H100.", "DD-r²SCAN in our DFT code: both charges' relaxations, the points of both curves, and the searches for lower electronic states (216 atoms): 322 s on one H100.", "DD-r²SCAN relaxation of the perfect supercell, and band edges in the primitive cell, in our DFT code (216 atoms): 17 s on one H100.", "HISS in our DFT code: both charges' relaxations, the points of both curves, and the searches for lower electronic states (216 atoms): 290 s on one H100.", "HISS relaxation of the perfect supercell, and band edges in the primitive cell, in our DFT code (216 atoms): 24 s on one H100.", "r²SCAN in our DFT code: both charges' relaxations, the points of both curves, and the searches for lower electronic states (216 atoms): 2,045 s on 32 vCPUs (Intel Xeon 6975P-C).", "r²SCAN relaxation of the perfect supercell, and band edges in the primitive cell, in our DFT code (216 atoms): 34 s on 32 vCPUs (AMD EPYC)."]}